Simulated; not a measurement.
{"formula": "V(SO4)2", "space_group": "C2/m", "property": "relaxed structure and formation energy", "method": {"name": "r²SCAN+U+rVV10 (U = 1 eV on V)", "program": "dft", "known_error": "On oxides and halides with a U in our tests, it missed measured formation enthalpies by 0.03 eV per atom and volumes by 2% on average. Its competing phases and elements may have used any of our builds. Put on one zero, their energies agreed within 0.13 meV per atom in nine of ten, but about one magnetic run in fifty ended in another state."}, "notes": ["DFT took every step of the relaxation. No distortion of lower symmetry was looked for, except any that an order of spins or orbitals brings, so the crystal may be unstable against one.", "The hull is built from a list of measured and predicted phases of these elements, in the same method. Most of those were relaxed by a learned potential and then loosely by DFT, which in a few left the potential's cell as it was.", "The energies of the metals with a U, and of O₂, F₂ and Cl₂, each have a shift that is fitted to measured formation enthalpies.", "A label such as O1 counts that element's sites, in the structure's order.", "The formation energy is relative to V's fitted energy, orthorhombic S₈ and O₂'s fitted energy.", "In our tests on six oxides and oxyhalides of Ti or V with one d electron, the gap in r²SCAN with a U was 0.1 to 0.7 eV too narrow in three, but about 0.8 too wide in the three whose measured gaps are only 0.1 to 0.2 eV.", "r²SCAN+U+rVV10 can choose the wrong magnetic order, or give one to a crystal that really has none.", "A U can give moments to a compound with one d electron that really has none, as it does the metal SrVO₃, and VO₂, whose ions really pair."], "caution": "Some of these results are doubtful; see the notes after them.", "values": {"formation_energy_eV_per_atom": -1.604, "energy_above_hull_meV_per_atom": 70, "band_gap_eV": 1.65, "gap_is_direct": true, "least_direct_gap_eV": 1.65, "density_g_per_cm3": 2.95, "volume_Å3_per_atom": 12.43, "magnetic_order": "ferromagnetic", "kind_of_order_is_decided_in_this_method": false, "net_moment_μB_per_formula_unit": 1.0, "dimensions_of_bonding": 1, "is_polar": false, "nearest_neighbours_Å": {"S–O": 1.41, "V–O": 1.89}, "neighbours": {"V": "6 O (2 at 1.89 and 4 at 1.97 Å) [VO₆ octahedron, angles 72 to 108°]", "S": "4 O (1 at 1.41, 1 at 1.51 and 2 at 1.52 Å)", "O1": "1 S at 1.51 Å and 1 V at 1.89 Å (S–O–V 147°)", "O2": "1 S at 1.41 Å", "O3": "1 S at 1.52 Å and 1 V at 1.97 Å (S–O–V 94°)"}, "lowest_mixture_of_other_formulas": [{"formula": "V2(SO4)3", "space_group": "P2_1/c", "share_of_atoms": 0.386, "formation_energy_eV_per_atom": -1.841, "structure_is_from": "the Materials Project"}, {"formula": "V2O3(SO4)2", "space_group": "P2_1/c", "share_of_atoms": 0.341, "formation_energy_eV_per_atom": -1.806, "structure_is_from": "the Materials Project"}, {"formula": "SO3", "space_group": "P2_1/c", "share_of_atoms": 0.273, "formation_energy_eV_per_atom": -1.204, "structure_is_from": "the Materials Project"}], "energy_above_that_mixture_meV_per_atom": 51}, "structure": {"cell": {"a": 9.191, "b": 6.614, "c": 4.558, "beta": 99.3}, "sites": [["V", "2a", 0, 0, 0], ["S", "4i", 0.1989, 0, 0.6601], ["O", "4i", 0.1552, 0, 0.3265], ["O", "4i", 0.3542, 0, 0.7375], ["O", "8j", 0.1191, 0.1747, 0.7811]], "relaxed_in": "r²SCAN+U+rVV10 (U = 1 eV on V)", "before_relaxation": {"source": "a calculated one from the Alexandria database", "space_group": "C2/m", "cell": {"a": 9.654, "b": 7.537, "c": 4.623, "beta": 98.34}, "sites": [["V", "2a", 0, 0, 0], ["S", "4i", 0.1924, 0, 0.6549], ["O", "4i", 0.1501, 0, 0.3261], ["O", "4i", 0.3405, 0, 0.7262], ["O", "8j", 0.1163, 0.155, 0.78]]}}, "notes_on_the_results": {"notes": ["Another state ties with parallel spins, which are shown by convention.", "The lowest orders that were compared lie within 1 meV per magnetic atom of each other, so in this method the crystal would order only below about 10 K, if at all, unless other pairs of spins couple more strongly.", "Through its 6 O, V shares edges with 2 S, and corners with 2 S. Through its 4 O, S shares an edge with 1 V, and a corner with 1 V.", "The strongest bonds, judged by their lengths, form chains, and the shortest contact between those is O–O at 3.03 Å.", "The crystal lies 70 meV per atom above another structure of this formula, one from the Materials Project in space group Pbca. That structure has a formation energy of −1.674 eV per atom and 11.5 Å³ per atom, and is listed with 88 atoms in its primitive cell. On its own mesh of k-points, that structure's gap is 1.2 eV in r²SCAN+U+rVV10 (a full calculation may find another magnetic order, and a gap that differs by about 1 eV).", "The magnetic order is undecided, since the lowest states are too close to rank with confidence.", "The gap depends on the order: in r²SCAN+U+rVV10 and on the same k-points, another state, with opposed spins and no net moment, has a gap that is 0.22 eV wider.", "Occupations of the d shells' natural orbitals, out of 1 for each spin, with U = 1 eV on V: V, majority 0.98, 0.33, 0.32, 0.24, 0.22 and minority 0.30, 0.28, 0.18, 0.17, 0.05.", "The electrons with a U may settle in several states, and this is the lowest that a search found in this cell.", "The band gap is direct, at Γ. Both edges of the gap belong to the majority spin. The valence bands are as high at a point near k = (0, 0.27, 0), to within 0.01 eV. Here k is in the reciprocal axes of the conventional cell."]}, "run_times": {"relaxation_and_ground_state": ["The learned potential PET-OMat, first guess at the structure, which DFT may not use (11 atoms): 17 s on 4 vCPUs (AMD EPYC).", "r²SCAN+U+rVV10 single point, 23 runs: from 5 s (11 atoms, 48 k-points, light settings) to 15 s (11 atoms, 60 k-points, spin-polarised) on 4 vCPUs (AMD EPYC), summing to 3.6 min.", "r²SCAN+U+rVV10 single point, 9 runs (spin-polarised, light settings): from 6 s (22 atoms, 24 k-points) to 22 s (22 atoms, 4×4×4 k-mesh) on 16 vCPUs, summing to 82 s.", "r²SCAN+U+rVV10 search for the lowest filling of the orbitals, 4 runs (11 atoms, spin-polarised, light settings): from 9 s (30 k-points) to 28 s (18 k-points) on 4 vCPUs (AMD EPYC), summing to 69 s.", "r²SCAN+U+rVV10 relaxation, 12 runs (spin-polarised): from 7 s (11 atoms, 48 k-points, 2 steps) to 46 s (22 atoms, 192 k-points, 2 steps) on 16 vCPUs (AMD EPYC), summing to 3.5 min.", "r²SCAN+U+rVV10 single point with band energies, 2 runs (11 atoms, 288 k-points, spin-polarised): 13 s (bands at 47 k-points) and 14 s (bands at 138 k-points) on 16 vCPUs (AMD EPYC).", "Together these used 1.8 vCPU-hours."]}}